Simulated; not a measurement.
{"material": "amorphous Ga₁O₀.₉₁N₀.₃₉ on 4H-SiC", "family": "amorphous insulators on GaN and silicon carbide", "design": {"channel": "4H-SiC", "host": "Ga", "guest": null, "share": 0.4, "nitrogen": 0.3}, "what": "one cell of amorphous Ga₁O₀.₉₁N₀.₃₉", "formula": "Ga56N22O51", "method": "Quenched from the melt with the learned potential PET-MAD, which also gave the vibrations, and relaxed with its cell in r²SCAN (our DFT code). The gap with vibrations is from one snapshot, so its difference from the gap at rest is noisy. A gap is at Γ. It passes over one filled level for every 20 anions, and up to as many empty ones that are spread over fewer than ten atoms. The optical permittivity is from r²SCAN in VASP.", "check_against_measurements": {"summary": "Barriers for holes were compared with 18 photoemission values from three groups, mostly of simple oxides on GaN. A change of insulator within one group's values was 0.63 eV off, against 1.03 eV for predicting no change, but among the metal oxides alone it was hardly better than predicting no change. Barriers for electrons failed the same check (1.6 eV off, no better than no change), and oxynitrides, the interface's own dipole and the other properties are unchecked.", "properties": {"barrier for holes": {"bar": "missed, with an error in a change of 0.63 eV, where 0.5 was allowed and predicting no change gives 1.03", "least_change_taken_as_resolved": "0.65 eV"}}, "failed": {"barrier for electrons": "an error in a change of 1.63 eV, against a bar of 0.50 and 1.60 for predicting no change"}}, "known_limit": "Against 12 measured cases on GaN and SiC, ten of this method's conduction edges were within about 0.8 eV, as often high as low. MgO's was about 3 eV too low, and that of an oxide of Al and Ti 1.5 eV too high. So a change in the barrier for electrons between insulators was no better than predicting none.", "caveats": ["By our own rule, a cell is partly crystallised if its cations' strongest Bragg peak is over half a perfect crystal's. Glassy ones have 0.15 to 0.4 of it, and some lie between.", "The hybrid's gaps of these glasses can miss those of real films by about 2 eV either way. Silica's is 9.9 eV against a measured 8.9 (Afanas'ev and Stesmans, 2000), and MgO's barriers on GaN are 2.3 eV for holes and 0.1 for electrons, against a measured 1.2 and 2.8 (Supardan and colleagues, 2019)."], "quench_ps": 14.7, "partly_crystallised": false, "density_g_cm3": 5.316, "optical_permittivity_zz": 4.163, "gap_ev": {"r2scan": 2.115, "hse06": 3.066, "dielectric_dependent_pbe0": 3.703, "dielectric_dependent_pbe0_with_vibrations": 3.488}, "cations": {"Ga": {"anions_around": 4.214, "median_bond_angstrom": 1.914}}, "largest_force_left_ev_angstrom": 0.042, "structure_from_learned_potential": {"lattice_angstrom": [[11.654, 0.0, 0.0], [0.0, 11.654, 0.0], [0.0, 0.0, 11.654]], "sites_fractional": [["Ga", 0.6335, 0.7458, 0.1743], ["Ga", 0.0606, 0.1164, 0.1508], ["Ga", 0.658, 0.3525, 0.882], ["O", 0.013, 0.8436, 0.8674], ["O", 0.4768, 0.1514, 0.5553], ["Ga", 0.7014, 0.3639, 0.3499], ["Ga", 0.9797, 0.9894, 0.9236], ["O", 0.2113, 0.662, 0.2146], ["Ga", 0.2472, 0.7033, 0.6414], ["Ga", 0.7525, 0.0005, 0.7503], ["O", 0.4122, 0.529, 0.1777], ["Ga", 0.9427, 0.4781, 0.3791], ["O", 0.3411, 0.8408, 0.2103], ["O", 0.336, 0.5761, 0.6182], ["Ga", 0.0147, 0.3643, 0.1841], ["N", 0.4028, 0.9989, 0.9991], ["Ga", 0.6544, 0.7264, 0.7055], ["O", 0.1487, 0.4962, 0.731], ["N", 0.1332, 0.6578, 0.5267], ["O", 0.1003, 0.0428, 0.0058], ["O", 0.8686, 0.9796, 0.0444], ["N", 0.2562, 0.2376, 0.9316], ["Ga", 0.2048, 0.1855, 0.7812], ["Ga", 0.8029, 0.5851, 0.1956], ["Ga", 0.5888, 0.4564, 0.5951], ["N", 0.7044, 0.5752, 0.6473], ["O", 0.5032, 0.9859, 0.7201], ["Ga", 0.7694, 0.2587, 0.5994], ["O", 0.4777, 0.1899, 0.8337], ["Ga", 0.4071, 0.9269, 0.3359], ["N", 0.4898, 0.0529, 0.2724], ["N", 0.369, 0.4655, 0.8461], ["Ga", 0.0419, 0.7846, 0.4864], ["N", 0.0132, 0.0757, 0.297], ["O", 0.3959, 0.2797, 0.1985], ["O", 0.9021, 0.1978, 0.5251], ["Ga", 0.4015, 0.3224, 0.9126], ["N", 0.6626, 0.0091, 0.8942], ["O", 0.0952, 0.388, 0.549], ["O", 0.2851, 0.8566, 0.6193], ["O", 0.7013, 0.1291, 0.6666], ["O", 0.2067, 0.8474, 0.0405], ["Ga", 0.2584, 0.0875, 0.0073], ["Ga", 0.3382, 0.1477, 0.2795], ["O", 0.2293, 0.1193, 0.1618], ["O", 0.6766, 0.3496, 0.5049], ["Ga", 0.3006, 0.4424, 0.7032], ["Ga", 0.1316, 0.3217, 0.0012], ["Ga", 0.8227, 0.501, 0.7376], ["Ga", 0.9274, 0.7812, 0.7387], ["Ga", 0.5496, 0.4849, 0.1146], ["Ga", 0.1576, 0.814, 0.2006], ["Ga", 0.3656, 0.8444, 0.0428], ["O", 0.1136, 0.853, 0.3572], ["O", 0.5176, 0.7473, 0.6299], ["Ga", 0.3012, 0.4174, 0.2115], ["O", 0.5366, 0.5513, 0.4665], ["Ga", 0.1845, 0.6087, 0.375], ["O", 0.0111, 0.398, 0.9083], ["O", 0.2472, 0.7135, 0.8107], ["Ga", 0.9183, 0.1831, 0.3665], ["O", 0.8917, 0.067, 0.8158], ["O", 0.1216, 0.0585, 0.5429], ["Ga", 0.6605, 0.0868, 0.2912], ["Ga", 0.6785, 0.8516, 0.9293], ["N", 0.0041, 0.2463, 0.0762], ["O", 0.8893, 0.7613, 0.4683], ["N", 0.7631, 0.4836, 0.892], ["Ga", 0.7818, 0.8318, 0.3702], ["Ga", 0.712, 0.6215, 0.952], ["O", 0.114, 0.6179, 0.9725], ["Ga", 0.1272, 0.0167, 0.393], ["Ga", 0.5489, 0.1826, 0.6882], ["N", 0.6429, 0.1246, 0.1245], ["O", 0.9101, 0.526, 0.5241], ["N", 0.5373, 0.3581, 0.0029], ["N", 0.7876, 0.2556, 0.9403], ["Ga", 0.0022, 0.2843, 0.619], ["Ga", 0.1391, 0.7677, 0.9243], ["N", 0.7755, 0.8407, 0.7281], ["Ga", 0.3452, 0.6111, 0.8949], ["O", 0.2752, 0.2801, 0.6751], ["Ga", 0.8787, 0.8259, 0.1058], ["Ga", 0.8702, 0.3977, 0.996], ["N", 0.1625, 0.4292, 0.1263], ["Ga", 0.1557, 0.3436, 0.4082], ["Ga", 0.4974, 0.0332, 0.8685], ["O", 0.0412, 0.8489, 0.6376], ["O", 0.6075, 0.377, 0.227], ["Ga", 0.36, 0.2473, 0.5422], ["O", 0.5874, 0.8637, 0.0763], ["Ga", 0.0487, 0.5459, 0.6112], ["Ga", 0.3804, 0.5172, 0.4709], ["O", 0.6128, 0.7165, 0.8648], ["Ga", 0.4425, 0.8888, 0.6173], ["N", 0.7909, 0.7555, 0.2245], ["Ga", 0.5485, 0.2589, 0.1344], ["O", 0.271, 0.2323, 0.4116], ["O", 0.021, 0.7618, 0.1302], ["N", 0.867, 0.343, 0.7002], ["O", 0.052, 0.2178, 0.7544], ["Ga", 0.5258, 0.7151, 0.4553], ["O", 0.4761, 0.8722, 0.4621], ["O", 0.7863, 0.5026, 0.3376], ["Ga", 0.7506, 0.105, 0.0025], ["O", 0.3486, 0.669, 0.3991], ["O", 0.5241, 0.7323, 0.2824], ["O", 0.2826, 0.018, 0.3635], ["O", 0.401, 0.697, 0.0107], ["N", 0.0025, 0.3317, 0.3414], ["Ga", 0.161, 0.9595, 0.6545], ["O", 0.4292, 0.3919, 0.5701], ["O", 0.2135, 0.0297, 0.7842], ["N", 0.6603, 0.5981, 0.1048], ["Ga", 0.9043, 0.2347, 0.8235], ["O", 0.7614, 0.2157, 0.3274], ["O", 0.6845, 0.7337, 0.4512], ["Ga", 0.5242, 0.0105, 0.1168], ["O", 0.6095, 0.3405, 0.7235], ["Ga", 0.3789, 0.676, 0.2386], ["O", 0.0349, 0.5841, 0.3071], ["N", 0.9184, 0.4948, 0.1226], ["Ga", 0.0532, 0.5389, 0.8491], ["O", 0.8009, 0.7587, 0.9795], ["N", 0.2605, 0.4609, 0.3678], ["Ga", 0.7887, 0.6328, 0.5147], ["Ga", 0.0744, 0.5835, 0.1337], ["N", 0.9509, 0.6132, 0.7427], ["O", 0.7489, 0.9805, 0.3577]]}, "structure_after_r2scan": {"lattice_angstrom": [[11.574, 0.062, -0.065], [0.062, 11.512, -0.223], [-0.065, -0.223, 11.794]], "sites_fractional": [["Ga", 0.631, 0.7501, 0.1754], ["Ga", 0.065, 0.1153, 0.1498], ["Ga", 0.6553, 0.3515, 0.8788], ["O", 0.012, 0.8399, 0.8695], ["O", 0.4745, 0.1412, 0.5542], ["Ga", 0.7, 0.3698, 0.3506], ["Ga", 0.9774, 0.9884, 0.9257], ["O", 0.21, 0.6629, 0.22], ["Ga", 0.2474, 0.704, 0.644], ["Ga", 0.7523, 0.9969, 0.7519], ["O", 0.4085, 0.5299, 0.1773], ["Ga", 0.9422, 0.4829, 0.3786], ["O", 0.3431, 0.8412, 0.2109], ["O", 0.3376, 0.5752, 0.6186], ["Ga", 0.0112, 0.3647, 0.1838], ["N", 0.4027, 0.9985, 0.9978], ["Ga", 0.6521, 0.7245, 0.7071], ["O", 0.1524, 0.4942, 0.7317], ["N", 0.1321, 0.6564, 0.5301], ["O", 0.1028, 0.0415, 0.0018], ["O", 0.8694, 0.9823, 0.0469], ["N", 0.2566, 0.2409, 0.9315], ["Ga", 0.2074, 0.1884, 0.7807], ["Ga", 0.8009, 0.5882, 0.1965], ["Ga", 0.5879, 0.4526, 0.5945], ["N", 0.7032, 0.5727, 0.6457], ["O", 0.5058, 0.9902, 0.7202], ["Ga", 0.7681, 0.2524, 0.5969], ["O", 0.4798, 0.1904, 0.8347], ["Ga", 0.4137, 0.9296, 0.3367], ["N", 0.4924, 0.0547, 0.2718], ["N", 0.3785, 0.4657, 0.8407], ["Ga", 0.0407, 0.7859, 0.4909], ["N", 0.0187, 0.0747, 0.2936], ["O", 0.3971, 0.2805, 0.1997], ["O", 0.9016, 0.1938, 0.5185], ["Ga", 0.402, 0.3246, 0.9118], ["N", 0.6635, 0.0094, 0.8948], ["O", 0.0959, 0.3825, 0.55], ["O", 0.2854, 0.8568, 0.6202], ["O", 0.7033, 0.1233, 0.6656], ["O", 0.2039, 0.8447, 0.0474], ["Ga", 0.2588, 0.0898, 0.0024], ["Ga", 0.339, 0.148, 0.2772], ["O", 0.2324, 0.1219, 0.1575], ["O", 0.6778, 0.346, 0.5025], ["Ga", 0.3055, 0.4408, 0.7004], ["Ga", 0.1283, 0.3204, 0.0028], ["Ga", 0.8213, 0.4988, 0.7358], ["Ga", 0.9285, 0.7782, 0.7393], ["Ga", 0.548, 0.4889, 0.1147], ["Ga", 0.1566, 0.8159, 0.2054], ["Ga", 0.3633, 0.8454, 0.0466], ["O", 0.114, 0.851, 0.3638], ["O", 0.5165, 0.7483, 0.6282], ["Ga", 0.2995, 0.4176, 0.2122], ["O", 0.5371, 0.5462, 0.4653], ["Ga", 0.1828, 0.612, 0.3768], ["O", 0.0095, 0.3948, 0.9077], ["O", 0.2477, 0.7156, 0.8126], ["Ga", 0.9196, 0.1842, 0.3616], ["O", 0.8923, 0.0641, 0.8171], ["O", 0.1256, 0.0605, 0.5447], ["Ga", 0.6631, 0.0899, 0.2885], ["Ga", 0.6772, 0.8535, 0.9339], ["N", 0.0032, 0.2428, 0.0755], ["O", 0.8882, 0.7612, 0.4697], ["N", 0.761, 0.4845, 0.8878], ["Ga", 0.7795, 0.8322, 0.3746], ["Ga", 0.7077, 0.6229, 0.9524], ["O", 0.1117, 0.6156, 0.9732], ["Ga", 0.1294, 0.0172, 0.3949], ["Ga", 0.5472, 0.1718, 0.6882], ["N", 0.643, 0.1269, 0.1242], ["O", 0.9101, 0.5254, 0.5243], ["N", 0.5379, 0.3592, 0.0037], ["N", 0.7877, 0.2568, 0.9377], ["Ga", 0.0037, 0.2774, 0.6162], ["Ga", 0.1385, 0.7648, 0.9274], ["N", 0.7756, 0.8358, 0.7276], ["Ga", 0.3506, 0.6132, 0.8902], ["O", 0.2791, 0.2764, 0.6751], ["Ga", 0.8766, 0.8287, 0.1103], ["Ga", 0.867, 0.4018, 0.9926], ["N", 0.1588, 0.4298, 0.1289], ["Ga", 0.1541, 0.3451, 0.4073], ["Ga", 0.4972, 0.0337, 0.8706], ["O", 0.0396, 0.8528, 0.6416], ["O", 0.6087, 0.384, 0.2267], ["Ga", 0.3586, 0.2412, 0.5406], ["O", 0.588, 0.8659, 0.0776], ["Ga", 0.0501, 0.5431, 0.6123], ["Ga", 0.3799, 0.5147, 0.4707], ["O", 0.6102, 0.7185, 0.8639], ["Ga", 0.4423, 0.8921, 0.6154], ["N", 0.7892, 0.7598, 0.2263], ["Ga", 0.5486, 0.2632, 0.134], ["O", 0.2708, 0.2324, 0.4092], ["O", 0.0191, 0.7616, 0.1351], ["N", 0.8677, 0.3385, 0.698], ["O", 0.053, 0.2128, 0.75], ["Ga", 0.5237, 0.7134, 0.4556], ["O", 0.4768, 0.8755, 0.4635], ["O", 0.7847, 0.5093, 0.338], ["Ga", 0.7514, 0.1093, 0.0033], ["O", 0.3519, 0.67, 0.4021], ["O", 0.5249, 0.7329, 0.284], ["O", 0.2831, 0.0181, 0.3569], ["O", 0.4043, 0.6975, 0.0095], ["N", 0.0012, 0.3336, 0.3388], ["Ga", 0.1611, 0.9621, 0.6562], ["O", 0.4286, 0.3879, 0.5664], ["O", 0.2215, 0.0313, 0.7844], ["N", 0.6589, 0.6009, 0.1029], ["Ga", 0.9048, 0.2338, 0.8205], ["O", 0.7633, 0.2203, 0.321], ["O", 0.6826, 0.7337, 0.4519], ["Ga", 0.5229, 0.014, 0.116], ["O", 0.6082, 0.3361, 0.7207], ["Ga", 0.3776, 0.6775, 0.243], ["O", 0.0327, 0.5872, 0.3087], ["N", 0.9162, 0.4955, 0.1226], ["Ga", 0.0537, 0.5341, 0.8479], ["O", 0.7998, 0.7594, 0.9822], ["N", 0.2582, 0.4616, 0.3676], ["Ga", 0.7856, 0.6319, 0.5156], ["Ga", 0.0729, 0.5846, 0.134], ["N", 0.9521, 0.6093, 0.7427], ["O", 0.7483, 0.9835, 0.3588]]}, "run_times": ["r²SCAN and HSE06 on the channel's crystal in our DFT code (8 atoms): 8 s on 16 vCPUs (Intel Xeon).", "melt, quench and vibrations of the glass with PET-MAD, 6 runs (129 atoms): 2,944 to 3,300 s each on 4 vCPUs (AMD EPYC).", "r²SCAN relaxation of the glass in our DFT code, 6 runs (129 atoms): 248 to 1,184 s each on 16 vCPUs (Intel Xeon).", "levels of the glass in our DFT code, once with HSE06 and twice with dielectric-dependent PBE0, 6 runs (129 atoms): 490 to 1,210 s each on 16 vCPUs (AMD EPYC, Intel Xeon).", "melt and quench of the insulator on the channel with PET-MAD, 10 runs (303 atoms): 1,044 to 2,147 s each on 16 vCPUs (AMD EPYC).", "r²SCAN relaxation of the stack in our DFT code, 10 runs (399 atoms): 216 to 595 s each on 16 vCPUs (Intel Xeon)."]}